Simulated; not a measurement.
{"formula": "Ti4O7", "space_group": "C2/m", "property": "magnetic ground state among collinear orders", "method": {"name": "r²SCAN+U (U = 1.4 eV on Ti)", "program": "dft", "known_error": "On oxides and halides with a U in our tests, it told rightly whether a magnet has a net moment or is an antiferromagnet in 158 of 184, missed measured ordered moments by 0.3 μB on average, and gave an order to 10 of 11 that really have none. Its competing phases and elements may have used any of our builds. Put on one zero, their energies agreed within 0.13 meV per atom in nine of ten, but about one magnetic run in fifty ended in another state."}, "notes": ["The moments are spins alone, and a site's is that within a sphere whose radius is about 0.4 of its atom's shortest bond.", "A label such as Ti1 counts that element's sites, in the structure's order.", "A U can give moments to a compound with one d electron that really has none, as it does the metal SrVO₃, and VO₂, whose ions really pair."], "caution": "Some of these results are doubtful; see the notes after them.", "structure": {"cell": {"a": 6.264, "b": 8.854, "c": 5.105, "beta": 99.63}, "sites": [["Ti", "4g", 0, 0.313, 0], ["Ti", "4i", 0.2576, 0, 0.392], ["O", "2c", 0, 0, 0.5], ["O", "4i", 0.4313, 0, 0.7355], ["O", "8j", 0.2308, 0.1732, 0.1913]], "relaxed_in": "r²SCAN+U (U = 1.4 eV on Ti)", "starting_structure": "a calculated one from the Alexandria database"}, "values": {"magnetic_order": "antiferromagnetic", "kind_of_order_is_decided_in_this_method": true, "net_moment_μB_per_formula_unit": 0.0, "site_moments_μB": {"Ti1": [0.7, -0.7]}, "list_of_orders": [{"order": "the ground state's order (spins opposed in all of the Ti1–Ti1 pairs at 3.33 Å, none at 5.09 Å and none at 5.43 Å)", "energy_meV_per_magnetic_atom": -5.1}, {"order": "spins opposed in all of the Ti1–Ti1 pairs at 3.33 Å, all at 5.09 Å and none at 5.43 Å", "energy_meV_per_magnetic_atom": -4.9}, {"order": "spins opposed in 2/3 of the Ti1–Ti1 pairs at 3.33 Å, all at 5.09 Å and all at 5.43 Å", "energy_meV_per_magnetic_atom": -3.0}, {"order": "spins opposed in 2/3 of the Ti1–Ti1 pairs at 3.33 Å, none at 5.09 Å and all at 5.43 Å", "energy_meV_per_magnetic_atom": -2.9}, {"order": "parallel spins", "energy_meV_per_magnetic_atom": 0}]}, "ground_state": {"method": "r²SCAN+U", "program": "dft", "energy_above_hull_meV_per_atom": 43}, "notes_on_the_results": {"notes": ["By their coarse meshes of k-points, the list's energies can be several meV off.", "Another structure of this formula, one from the Materials Project in space group P1, lies 39 meV per atom below the crystal.", "Spins are opposed in all of the Ti1–Ti1 pairs at 3.32 Å. The spins form alternating (110) layers, 1.9 to 3.2 Å apart.", "This is the lowest state found from 13 collinear starts. The list's distances and energies, per magnetic atom, are from rougher runs with fewer k-points, on the structure relaxed from parallel spins. With the two compared states relaxed and with the full k-points, this state lies 6.2 meV per magnetic atom below parallel spins. The list leaves out further states, from −2.5 up. The atoms that count as magnetic here are half of the Ti.", "The electrons with a U may settle in several states, and this is the lowest that a search found in this cell."]}}